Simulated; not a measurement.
{"formula": "La4Al3O10", "space_group": "I4/mmm", "property": "Bader charges", "method": {"name": "r²SCAN, with Bader's analysis of the density", "program": "our DFT code", "known_error": "In our tests on over 100 crystals, our DFT code's and VASP's mean charges of an element differed by 0.01 e in the median, and by about 0.3 e at most, in perchlorates, where our DFT code's match a calculation with all the electrons."}, "notes": ["Sites are numbered by element in the order of the structure's list, and are given only where an element's atoms differ by 0.05 e or more.", "A Bader charge is not an oxidation state: in a salt it's usually smaller, and in an alloy it also counts how the atoms share the space.", "Our own script averages the atoms' charges, and gives any maximum of the density on a bond between two like atoms of a non-metal or metalloid to those atoms.", "Electrons between the atoms, as in an electride, count as an atom's unless the density has a maximum there."], "values": {"mean_charges_e": {"La": 2.0, "Al": 2.59, "O": -1.58}, "charges_of_unlike_sites_e": {"La1": 1.84, "La2": 2.15}, "mean_basin_volumes_Å3": {"La": 17.7, "Al": 3.1, "O": 11.8}}, "structure": {"cell": {"a": 3.779, "c": 27.734}, "sites": [["La", "4e", 0, 0, 0.2962], ["La", "4e", 0, 0, 0.4318], ["Al", "2a", 0, 0, 0], ["Al", "4e", 0, 0, 0.1372], ["O", "4c", 0, 0.5, 0], ["O", "4e", 0, 0, 0.0685], ["O", "4e", 0, 0, 0.2081], ["O", "8g", 0, 0.5, 0.1368]], "relaxed_in": "r²SCAN", "starting_structure": "a calculated one from the Alexandria database"}, "ground_state": {"method": "r²SCAN", "program": "our DFT code", "energy_above_hull_meV_per_atom": 45, "magnetic_order": "none"}, "run_times": {"this_property": ["Our DFT code, r²SCAN single point with Bader charges (17 atoms, 484 k-points): 48 s on 4 vCPUs (AMD EPYC)."]}}